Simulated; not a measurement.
{"formula": "MgS", "space_group": "R3m", "property": "infrared spectrum", "method": {"name": "r²SCAN, from the harmonic vibrations at Γ and the Born charges", "program": "dft", "known_error": "In our tests of r²SCAN on 200 measured infrared and Raman lines of 41 crystals, half of the frequencies were within 1.6% and nine in ten within 7%, soft ones worst, but no intensity was compared with a measurement."}, "notes": ["By symmetry, the optical modes are 9A1 + 9E, seen in both Raman and infrared spectra.", "Only a few kinds of bond are examined in naming a mode's motion, so it may also stretch others.", "The lines are at their harmonic, transverse frequencies. Stability away from Γ wasn't calculated. Intensities are areas, averaged over directions and for a mole of the formula as it's written. A relative one has the largest as 100. Brackets give the direction of the field that is absorbed. Only the main shares of the kinetic energy are given.", "The remaining notes are on the crystal's structure and ground state.", "The gap in r²SCAN is typically 20 to 30% too narrow, by our tests."], "values": {"infrared_active_lines": 18, "strongest_line_cm-1": 339, "its_intensity_km_per_mol": 456, "total_intensity_km_per_mol": 765, "highest_polar_longitudinal_frequency_cm-1": 435, "lines": [{"frequency_cm-1": 57, "symmetry": "E (⊥ c)", "relative_intensity": 0, "raman_active": true, "kinetic_energy": "S 56%, Mg 44%"}, {"frequency_cm-1": 58, "symmetry": "E (⊥ c)", "relative_intensity": 0, "raman_active": true, "kinetic_energy": "S 57%, Mg 43%"}, {"frequency_cm-1": 87, "symmetry": "E (⊥ c)", "relative_intensity": 0, "raman_active": true, "kinetic_energy": "S 56%, Mg 44%"}, {"frequency_cm-1": 89, "symmetry": "E (⊥ c)", "relative_intensity": 0, "raman_active": true, "kinetic_energy": "S 56%, Mg 44%"}, {"frequency_cm-1": 136, "symmetry": "A1 (∥ c)", "relative_intensity": 0, "raman_active": true, "kinetic_energy": "S 57%, Mg 43%"}, {"frequency_cm-1": 137, "symmetry": "A1 (∥ c)", "relative_intensity": 0, "raman_active": true, "kinetic_energy": "S 57%, Mg 43%"}, {"frequency_cm-1": 248, "symmetry": "A1 (∥ c)", "relative_intensity": 0, "raman_active": true, "kinetic_energy": "S 63%, Mg 37%"}, {"frequency_cm-1": 250, "symmetry": "A1 (∥ c)", "relative_intensity": 0, "raman_active": true, "kinetic_energy": "S 63%, Mg 37%"}, {"frequency_cm-1": 325, "symmetry": "A1 (∥ c)", "relative_intensity": 58, "raman_active": true, "kinetic_energy": "Mg 57%, S 43%", "motion": "stretches Mg–S"}, {"frequency_cm-1": 333, "symmetry": "E (⊥ c)", "relative_intensity": 5, "raman_active": true, "kinetic_energy": "Mg 56%, S 44%", "motion": "stretches Mg–S"}, {"frequency_cm-1": 335, "symmetry": "E (⊥ c)", "relative_intensity": 0, "raman_active": true, "kinetic_energy": "Mg 56%, S 44%", "motion": "stretches Mg–S"}, {"frequency_cm-1": 336, "symmetry": "E (⊥ c)", "relative_intensity": 4, "raman_active": true, "kinetic_energy": "Mg 56%, S 44%", "motion": "stretches Mg–S"}, {"frequency_cm-1": 338, "symmetry": "E (⊥ c)", "relative_intensity": 1, "raman_active": true, "kinetic_energy": "Mg 57%, S 43%", "motion": "stretches Mg–S"}, {"frequency_cm-1": 339, "symmetry": "E (⊥ c)", "relative_intensity": 100, "raman_active": true, "kinetic_energy": "Mg 57%, S 43%", "motion": "stretches Mg–S"}, {"frequency_cm-1": 354, "symmetry": "A1 (∥ c)", "relative_intensity": 0, "raman_active": true, "kinetic_energy": "Mg 63%, S 37%", "motion": "stretches Mg–S"}, {"frequency_cm-1": 356, "symmetry": "A1 (∥ c)", "relative_intensity": 0, "raman_active": true, "kinetic_energy": "Mg 63%, S 37%", "motion": "stretches Mg–S"}, {"frequency_cm-1": 407, "symmetry": "A1 (∥ c)", "relative_intensity": 0, "raman_active": true, "kinetic_energy": "Mg 57%, S 43%", "motion": "stretches Mg–S"}, {"frequency_cm-1": 409, "symmetry": "A1 (∥ c)", "relative_intensity": 0, "raman_active": true, "kinetic_energy": "Mg 58%, S 42%", "motion": "stretches Mg–S"}]}, "measured": ["Measured on MgS (NaCl type, Fm-3m): zone-centre LO phonon 430 cm⁻¹."], "structure": {"cell": {"a": 4.022, "c": 48.572}, "sites": [["Mg", "3a", 0, 0, 0], ["Mg", "3a", 0, 0, 0.1332], ["Mg", "3a", 0, 0, 0.2663], ["Mg", "3a", 0, 0, 0.3999], ["Mg", "3a", 0, 0, 0.5331], ["S", "3a", 0, 0, 0.0505], ["S", "3a", 0, 0, 0.1837], ["S", "3a", 0, 0, 0.317], ["S", "3a", 0, 0, 0.4505], ["S", "3a", 0, 0, 0.5836]], "relaxed_in": "r²SCAN", "starting_structure": "a calculated one from the Alexandria database"}, "ground_state": {"method": "r²SCAN", "program": "dft", "energy_above_hull_meV_per_atom": 24, "magnetic_order": "none"}, "notes_on_the_results": {"notes": ["The Born charges, as means over directions and each element's atoms, are 1.90 for Mg and −1.90 for S.", "The remaining notes are on the crystal's structure and ground state.", "The crystal lies 24 meV per atom above another structure of this formula, a measured one (COD 9008672) in space group Fm-3m."]}, "run_times": {"this_property": ["r²SCAN DFPT Γ-point phonons, permittivity and Born charges with their ground state (10 atoms, 49 k-points, further k-points of its own for the field's response): 36 s on 16 vCPUs (Intel Xeon)."]}}